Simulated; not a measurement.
{"formula": "Cd4MnTe4Se", "space_group": "I-4", "property": "relaxed structure and formation energy", "method": {"name": "r²SCAN+rVV10", "program": "dft"}, "notes": ["A learned potential took the relaxation's first steps, and DFT finished it. No distortion of lower symmetry was looked for, except any that an order of spins or orbitals brings, so the crystal may be unstable against one.", "The values with spin–orbit coupling rest on a further run, with no atom moved and the spins started along c. All the others leave it out.", "The hull is built from a list of measured and predicted phases of these elements, in the same method. Most of those were relaxed by a learned potential and then loosely by DFT, which in a few left the potential's cell as it was.", "In our tests the cohesive energies of 22 transition metals missed by 0.4 eV per atom on average, and a compound carries its elements' errors in proportion.", "Our list of phases has no other structure of this formula, so none was compared.", "Its gap is called direct or indirect in the zone of the magnetic cell, which is twice as large as the crystal's primitive cell and folds its bands.", "Without a U, the gap in r²SCAN+rVV10 of a compound with moments on an open d shell can be several times too narrow.", "With spin–orbit coupling a gap in r²SCAN+rVV10 is usually too narrow, so it needn't be nearer the real one than the gap without.", "r²SCAN+rVV10 can choose the wrong magnetic order, or give one to a crystal that really has none."], "caution": "Some of these results are doubtful; see the notes after them.", "structure": {"cell": {"a": 10.093, "c": 6.394}, "sites": [["Cd", "8g", 0.096, 0.3057, 0.4856], ["Mn", "2a", 0, 0, 0], ["Te", "8g", 0.0968, 0.8014, 0.758], ["Se", "2c", 0, 0.5, 0.25]], "relaxed_in": "r²SCAN+rVV10", "before_relaxation": {"source": "a calculated one, made by putting other elements into a structure from the Materials Project or the Crystallography Open Database and relaxing it with the learned potential PET-OMat", "space_group": "I-4", "cell": {"a": 10.252, "c": 6.484}, "sites": [["Cd", "8g", 0.0966, 0.3047, 0.4856], ["Mn", "2a", 0, 0, 0], ["Te", "8g", 0.0956, 0.8031, 0.7605], ["Se", "2c", 0, 0.5, 0.25]]}}, "values": {"formation_energy_eV_per_atom": -0.558, "energy_above_hull_meV_per_atom": 41, "cohesive_energy_eV_per_atom": 2.71, "band_gap_eV": 1.39, "gap_is_direct": true, "least_direct_gap_eV": 1.39, "density_g_per_cm3": 5.58, "volume_Å3_per_atom": 32.56, "magnetic_order": "antiferromagnetic", "kind_of_order_is_decided_in_this_method": true, "net_moment_μB_per_formula_unit": 0.0, "formation_energy_with_spin_orbit_eV_per_atom": -0.551, "band_gap_with_spin_orbit_eV": 1.2, "dimensions_of_bonding": 3, "is_polar": false, "nearest_neighbours_Å": {"Cd–Se": 2.66, "Mn–Te": 2.71}, "neighbours": {"Cd": "1 Se at 2.66 Å and 3 Te (2 at 2.82 and 1 at 2.83 Å) [CdSeTe₃ tetrahedron, angles 106 to 112°]", "Mn": "4 Te at 2.71 Å [MnTe₄ tetrahedron]", "Te": "1 Mn at 2.71 Å and 3 Cd (2 at 2.82 and 1 at 2.83 Å)", "Se": "4 Cd at 2.66 Å"}, "lowest_mixture_of_other_formulas": [{"formula": "CdTe", "space_group": "F-43m", "share_of_atoms": 0.8, "formation_energy_eV_per_atom": -0.517, "structure_is_from": "the Materials Project"}, {"formula": "MnSe", "space_group": "P6_3/mmc", "share_of_atoms": 0.2, "formation_energy_eV_per_atom": -0.93, "structure_is_from": "the Materials Project"}], "energy_above_that_mixture_meV_per_atom": 41}, "notes_on_the_results": {"notes": ["Through its 3 Te and 1 Se, Cd shares corners with 9 Cd (Cd–Se/Te–Cd 108 to 111°) and 3 Mn. Through its 4 Te, Mn shares corners with 12 Cd.", "The formation energy is relative to hcp Cd, antiferromagnetic δ-Mn (lower in r²SCAN+rVV10 than its usual form), trigonal Te and trigonal Se.", "Its band edges weren't searched for again with spin–orbit coupling, so its gap with that may be too wide."], "on_the_method": {"known_error": "On compounds with a large volume per atom in our tests, it missed measured formation enthalpies by 0.06 eV per atom and volumes by 1.7% on average. Its competing phases and elements may have used any of our builds. Put on one zero, their energies agreed within 0.13 meV per atom in nine of ten, but about one magnetic run in fifty ended in another state."}}, "run_times": {"relaxation_and_ground_state": ["The learned potential PET-OMat, first guess at the structure, which DFT may not use (10 atoms): 8 s on 4 vCPUs (Intel Xeon).", "r²SCAN+rVV10 single point, 3 runs (spin-polarised): from 21 s (10 atoms, 32 k-points, light settings) to 38 s (20 atoms, 16 k-points, light settings) on 4 vCPUs (Intel Xeon), summing to 84 s.", "r²SCAN+rVV10 single point, 3 runs (spin-polarised): from 15 s to 24 s (both of those: 20 atoms, 16 k-points, light settings) on 16 vCPUs (Intel Xeon), summing to 60 s.", "r²SCAN+rVV10 single point (20 atoms, 80 k-points, spin-polarised): 4 s on one H100 GPU.", "r²SCAN+rVV10 relaxation (10 atoms, 81 k-points, spin-polarised, 4 steps): 12 s on 16 vCPUs (AMD EPYC).", "r²SCAN+rVV10 single point with band energies, 3 runs (20 atoms, spin-polarised): from 18 s (8 k-points, bands at 9 k-points) to 34 s (80 k-points, bands at 3 k-points) on 16 vCPUs, summing to 83 s.", "r²SCAN+rVV10+SOC single point with band energies (20 atoms, 8 k-points, bands at 9 k-points): 4 s on one H100 GPU.", "Together these used 47 vCPU-minutes and 8 s of an H100."]}}